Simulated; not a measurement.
{"formula": "ScCoSn", "space_group": "P4/nmm", "property": "orbital make-up of the electronic states", "method": {"name": "r²SCAN, with Löwdin's projections of the states", "program": "our DFT code", "known_error": "In our tests on 61 crystals, our DFT code and VASP agreed within 0.05 eV on a centre and 1 point on a share nine times in ten, but another choice of orbitals often changes a share by 10 to 60% of itself, and typically moves a centre by 0.1 eV, or by 0.3 for an early metal's d and 0.7 for a metal's p."}, "notes": ["Our DFT code projects the states on free atoms' orbitals, made orthogonal by Löwdin's method, and our own script averages over energy, so counts and shares are approximate.", "A shell's centre is the mean energy of the middle 80% of its filled states, over all its element's atoms, and its marks are the means around their 10% and 90% points. Its count includes its share of the bonds, so a formally empty shell has one too.", "Energies are from the Fermi level, and states are counted down to −12 eV, or −17 for Sc 3d, Sn 5s and Sn 5p. A shell may have gaps between its marks, so its centre is a mean and needn't be a level. Weight in a distant band can pull a mark far out, and the centre too.", "Densities of states are of both spins, and are converged to about 5%, except beside narrow peaks and in dips. Those at the Fermi level are averaged over about 0.1 eV, so beside a steep edge they take in its tail.", "The rest of the states lies in shells that aren't named, such as most elements' outer s, or in no orbital, as between the atoms. Most metals' empty p shells aren't projected on, so their neighbours' counts and shares take in part of that weight.", "The d shell of Sc is wide enough to take in part of the neighbours' states, so its weight in the filled states and at the Fermi level can be too high.", "These states are calculated without spin–orbit coupling, which would split Sn 5p.", "The remaining notes are on the crystal's structure and ground state.", "r²SCAN puts the magnetic metals Cr, Fe and Co too low in energy beside many of their compounds, so one that has been made can seem unstable, most of all where that element is among its competing phases.", "r²SCAN can give a metal moments that are too large, or that the real one lacks, and can choose the wrong order."], "caution": "The crystal's structure or ground state is in some doubt; see the notes after the results.", "structure": {"origin_choice": 2, "cell": {"a": 4.263, "c": 6.36}, "sites": [["Sc", "2c", 0.25, 0.25, 0.2721], ["Co", "2a", 0.75, 0.25, 0], ["Sn", "2c", 0.25, 0.25, 0.7575]], "relaxed_in": "r²SCAN", "starting_structure": "a calculated one from the Alexandria database"}, "values": {"filled_shells": {"Sc 3d": {"electrons_per_atom": 1.9, "centre_eV": -1.86, "lower_mark_eV": -5.4, "upper_mark_eV": -0.4}, "Co 3d": {"electrons_per_atom": 7.9, "centre_eV": -2.17, "lower_mark_eV": -3.6, "upper_mark_eV": -0.9}, "Sn 5s": {"electrons_per_atom": 1.4, "centre_eV": -7.88, "lower_mark_eV": -9.1, "upper_mark_eV": -4.2}, "Sn 5p": {"electrons_per_atom": 3.3, "centre_eV": -2.77, "lower_mark_eV": -4.7, "upper_mark_eV": -0.8}}, "states_at_the_fermi_level_per_eV_per_atom": 0.52, "mean_states_per_eV_per_atom_in_ranges_from_the_fermi_level": {"−1.5 to 0 eV": 0.91, "−0.3 to 0 eV": 0.52, "0 to 0.3 eV": 0.44, "0 to 1.5 eV": 0.57}, "shares_at_the_fermi_level_percent": {"Co 3d": 37, "Sc 3d": 35, "Sn 5p": 21, "Sn 5s": 1, "the rest": 7}, "states_at_the_fermi_level_per_eV_per_atom_of_its_element": {"Sc 3d": 0.54, "Co 3d": 0.57, "Sn 5s": 0.009, "Sn 5p": 0.32}}, "ground_state": {"method": "r²SCAN", "program": "our DFT code", "energy_above_hull_meV_per_atom": 15, "magnetic_order": "antiferromagnetic"}, "notes_on_the_results": {"notes": ["Within 1.5 eV of the Fermi level the density of states, per eV and atom and averaged over about 0.1 eV, is highest (1.92) at the lower end of that range. Within 1.5 eV of the Fermi level it is lowest (0.43) at +0.20 eV.", "The remaining notes are on the crystal's structure and ground state.", "In its magnetic order, a distortion strains the crystal by up to 0.9%, which is averaged out in the structure that is given."]}, "run_times": {"this_property": ["Our DFT code, r²SCAN single point with density of states (12 atoms, 7×7×7 k-mesh, 12×12×12 k-mesh for the density of states, spin-polarised): 2.0 min on 16 vCPUs (Intel Xeon)."]}}